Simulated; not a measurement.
{"material": "amorphous Hf₅₈La₃₄Sr₈ oxide", "nominal_atomic_percent": {"Hf": 21.09, "La": 12.36, "O": 63.64, "Sr": 2.91}, "how_its_cells_were_made": "The learned potential PET-MAD-S 1.6 cooled 6 melts of about 99 atoms (starting temperature 4500 K) at 98 to 99 K/ps, with its pressure corrected to DFT's, to 45% of their starting temperature, and then to 300 K in a few ps. VASP, in r²SCAN+rVV10 without spin, then relaxed each glass's atoms and volume at 0 K. Springs kept the hot anions from pairing. So fast a quench leaves more disorder than a real glass has, and the composition may really crystallise or unmix.", "cells": 6, "density": {"method": "The volume that VASP's r²SCAN+rVV10 gave after the learned potential's quench.", "known_error": "It was 4% from the measured density (root mean square) in 45 oxide glasses and dense films.", "g_per_cm3": 7.79}, "thermal_conductivity": {"method": "Calculated by the harmonic theory of Allen and Feldman, in r²SCAN+rVV10 without spin, by our plane-wave PAW DFT code. That relaxed each cell's atoms again at its volume, to 0.003 eV/Å, and found its force constants by perturbation theory, at 500 eV and Γ. They were interpolated to 4×4×4 wavevectors, with the long-ranged forces of the Born charges. A mode's diffusivity sums its couplings to the others by the heat flux, and we gave that sum's delta function a Gaussian's standard deviation of 0.94 to 1 meV, which is four spacings of the lower half of the modes. The modes have Bose–Einstein statistics, and the structure is frozen at every temperature. Anharmonicity, the long free paths of sound waves, any electrons' heat and a film's interfaces are left out.", "known_error": "It usually reads low, and it failed its check on films. For about 55 bulk oxide glasses at room temperature, it gave a median 0.8 of the measured value, and 0.65 to 1.1 for eight in ten. About a quarter of those were measured as diffusivities, which we multiplied by our own heat capacities. For 19 oxide and nitride films the median was 0.8 too, but that range was 0.5 to 1.6, and it predicted the changes between one laboratory's films no better than assuming none. In–Zn and In–Ga–Zn oxides read 0.45 to 0.75, and no oxide of Hf or Zr could be checked. Other temperatures are nearly unchecked, and the cold values can be much lower still, as Si₃N₄'s was at 100 K.", "numerical_tests": "In tests on three to fourteen oxide cells each, other k-points, a higher cutoff or HSE06 moved the value at 300 K by under 2%. Twice the atoms moved Al₂O₃'s by 2%, and SiO₂'s by −1 ± 8%. VASP's force constants, with our own sum, agreed within 3% in two cells.", "cautions": ["Some of these results are doubtful; see the notes after them."], "at_300_k_w_per_m_k": 0.74, "its_standard_error_over_the_cells": 0.02, "by_cell_at_300_k_w_per_m_k": {"1": 0.763, "2": 0.709, "3": 0.776, "4": 0.734, "5": 0.676, "6": 0.78}, "thermal_diffusivity_at_300_k_mm2_per_s": 0.322, "by_temperature_w_per_m_k": {"100 K": 0.401, "150 K": 0.534, "200 K": 0.629, "250 K": 0.694, "300 K": 0.74, "400 K": 0.795, "500 K": 0.824, "600 K": 0.842}, "notes_on_the_results": {"cautions": ["In cell 1, the Bragg reflections are near or over our limit for a glass, so there may be some crystalline order.", "In cell 1, some interpolated modes away from Γ are imaginary, and are left out."]}}, "minimum_thermal_conductivity": {"method": "Cahill and Pohl's formula, for comparison, with the speeds of sound from Voigt's averages of VASP's r²SCAN+rVV10 elastic constants. For those a learned potential proposed how the ions follow a strain.", "known_error": "For about 75 oxides and nitrides, the value at 300 K was a median 1.0 times the measured one, and 0.7 to 1.6 for eight in ten. Such cells' Young's moduli average about a fifth under the measured ones, so the speeds are probably a tenth low.", "longitudinal_and_transverse_speeds_km_per_s": [4.44, 2.26], "at_300_k_w_per_m_k": 0.78, "at_high_temperature_w_per_m_k": 0.84}, "thermodynamics": {"method": "Our harmonic sums over the same r²SCAN+rVV10 modes of our DFT code, at constant volume.", "known_error": "They weren't checked against measurements. They leave out anharmonicity, expansion, the glass transition and the configurational entropy.", "heat_capacity_j_per_g_k": {"100 K": 0.138, "150 K": 0.197, "200 K": 0.241, "250 K": 0.272, "300 K": 0.294, "400 K": 0.322, "500 K": 0.337, "600 K": 0.346}, "vibrational_entropy_at_300_k_j_per_k_and_mole_of_atoms": 23.1, "zero_point_energy_mev_per_atom": 59.7}, "vibrations": {"method": "Our sums over the same harmonic r²SCAN+rVV10 modes and Allen–Feldman diffusivities of our DFT code, with the cells pooled. A participation ratio is 1 where all atoms share a mode's energy equally.", "known_error": "They weren't checked against measurements. In four cells of various glasses, VASP's wavenumbers agreed within about 5 cm⁻¹ (root mean square). So small a cell describes the lowest band poorly, and overstates a localised mode's participation ratio.", "columns": ["per cent of the modes", "their mean diffusivity in mm²/s", "per cent of the conductivity at 300 K", "their mean participation ratio at Γ", "per cent of the infrared intensity at Γ, by the Born charges of every cell"], "by_wavenumber_per_cm": {"0 to 50": [2.7, 0.694, 7.2, 0.21, 0.3], "50 to 100": [10.6, 0.442, 18.0, 0.26, 1.3], "100 to 150": [12.0, 0.38, 17.3, 0.29, 2.8], "150 to 200": [10.1, 0.292, 10.9, 0.34, 5.2], "200 to 250": [8.4, 0.228, 6.7, 0.36, 7.8], "250 to 300": [7.2, 0.251, 6.1, 0.32, 15.2], "300 to 350": [7.4, 0.299, 7.0, 0.32, 19.5], "350 to 400": [7.1, 0.317, 6.7, 0.31, 13.6], "400 to 450": [6.7, 0.297, 5.6, 0.3, 9.1], "450 to 500": [6.4, 0.273, 4.5, 0.28, 6.1], "500 to 550": [6.1, 0.268, 3.8, 0.26, 8.4], "550 to 600": [5.0, 0.268, 2.9, 0.26, 5.4], "600 to 650": [3.3, 0.263, 1.7, 0.22, 2.3], "650 to 700": [2.7, 0.209, 1.0, 0.21, 1.4], "700 to 750": [2.8, 0.119, 0.5, 0.14, 1.1], "750 to 800": [1.3, 0.046, 0.1, 0.06, 0.6], "800 to 850": [0.2, 0.01, 0.0, 0.03, 0.1]}}, "dielectric_response": {"method": "Perturbation theory in r²SCAN+rVV10 by our DFT code, on a shifted 2×2×2 mesh, with the ions' part from the harmonic modes at Γ. One soft mode can dominate that part in a cell, so these are medians over every cell.", "known_error": "These weren't themselves checked against measurements. In 356 oxide cells both constants were a median 2% above those of a method in VASP, whose static constant erred by about 25% against measured oxides. That one was 1.6 to 1.8 times too high for five of nine films with much La or Zr, and only 0.4 to 0.6 of the four highest measured constants, those of Nb₂O₅, SrTa₂O₆, LaLuO₃ and a bismuth borate.", "electronic_dielectric_constant": 4.17, "static_dielectric_constant": 22.3, "mean_born_charges_e": {"Hf": 4.75, "La": 4.18, "O": -2.5, "Sr": 2.59}}, "run_times": ["r²SCAN+rVV10 relaxation, perturbation theory with a field and Allen–Feldman sums in our DFT code, 6 runs (96 to 102 atoms): 772 to 946 s each on 16 vCPUs (AMD EPYC)."]}